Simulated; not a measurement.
{"formula": "BaP10", "space_group": "Cmc2_1", "property": "point defect", "of": {"defect": "Ba vacancy"}, "method": {"name": "r²SCAN supercell at one k-point, searched from several starting structures in PBEsol, corrected for its size, and set against HSE06's band edges", "program": "VASP 6.6.1, with our DFT code for the band edges and the permittivity, and pydefect 0.10.1 for the correction", "known_error": "This sort of defect wasn't checked systematically, but donors' levels deeper than 0.1 eV were 0.4 eV from measured ones on average, and anion vacancies' 0.6 eV; formation energies were 0.5 eV off for Schottky and Frenkel pairs, nearly all in halides, and a like calculation of neutral oxygen vacancies was 0.8 eV off."}, "notes": ["Charges from +4 to −2 were calculated, in a supercell of 66 atoms whose images lie 11.7 Å apart. There, at one mean-value k-point, away from Γ, VASP relaxed 19 defect structures with PBEsol, and then, with r²SCAN, the best at each charge that the defect held. A relaxation stops, often at its first step in the second functional, once it is predicted to gain under 4 meV more in the first or 8 meV in the second, and that gain is counted. One that runs out of steps may have up to 50 meV left. The size correction (after Kumagai and Oba) uses a static permittivity of 10.1 to 14.3 by axis.", "Two or more of the vacancy's holes can bond the anions around it in many ways, and the search began from few of those. In our tests on cations' vacancies a wider one lowered some states by over 1 eV, and changed the stable charges of 25 of 38, mostly by adding a positive one low in the gap. So at the charges that hold that many holes the energy may be too high, and a stable charge or a level may be missing or wrong.", "The remaining notes are on the crystal's structure and ground state.", "The gap in r²SCAN is typically 20 to 30% too narrow, by our tests."], "caution": "Some of these results are doubtful; see the notes after them.", "values": {"host_band_gap_eV": 1.95, "stable_charges": [0, -1, -2], "further_charges_may_be_stable": true, "transition_levels": [{"charges": "0/-1", "above_valence_band_eV": 0.17, "below_conduction_band_eV": 1.77, "kind": "probably a shallow acceptor"}, {"charges": "-1/-2", "above_valence_band_eV": 0.37, "below_conduction_band_eV": 1.57}], "formation_energy_with_fermi_level_at_valence_band_top_eV": {"0": 3.13, "-1": 3.3, "-2": 3.67}, "formation_energy_with_fermi_level_in_mid_gap_eV": 1.73, "growth_for_these_energies": {"favours_the_defect": "most", "chemical_potentials_from_elements_at_0_K_eV": {"Ba": -3.76}, "in_equilibrium_with": ["elemental P"]}, "opposite_growth": {"chemical_potentials_from_elements_at_0_K_eV": {"Ba": -3.38}, "in_equilibrium_with": ["solid Ba₃P₁₄ from the Materials Project"], "adds_to_formation_energy_eV": 0.38}, "unpaired_electrons": {"0": 2, "-1": 1, "-2": 0}}, "structure": {"cell": {"a": 6.485, "b": 12.864, "c": 12.119}, "sites": [["Ba", "4a", 0, 0.1868, 0], ["P", "4a", 0, 0.0682, 0.4482], ["P", "4a", 0, 0.0907, 0.726], ["P", "4a", 0, 0.1879, 0.5779], ["P", "4a", 0, 0.3901, 0.4005], ["P", "4a", 0, 0.4087, 0.2234], ["P", "4a", 0, 0.4471, 0.9404], ["P", "8b", 0.2453, 0.3746, 0.8409], ["P", "8b", 0.2496, 0.0228, 0.1906]], "relaxed_in": "r²SCAN", "starting_structure": "a calculated one from the Materials Project"}, "ground_state": {"method": "r²SCAN", "program": "our DFT code", "energy_above_hull_meV_per_atom": 0, "magnetic_order": "none"}, "notes_on_the_results": {"notes": ["Aligned by the mean electrostatic potential, HSE06's valence-band top lies 0.31 eV below r²SCAN's, and its conduction-band bottom 0.15 eV above r²SCAN's, whose gap is 1.49 eV with the supercell's settings. Unless it is said below, a deep level stays put while those edges move, so its depth changes by that edge's shift.", "At a charge of 0 and −1 the hole has a wide orbital made of the band's own states, so that hole's energy is counted from the valence-band top, and moves with it from r²SCAN to HSE06.", "At a charge of 0, with two unpaired electrons and 48% of the atoms' spin on two P, its 12 nearest P (at first 3.34 to 3.93 Å away) move by up to 0.2 Å outwards and 0.2 Å inwards. At a charge of −1, with one unpaired electron and 41% of the atoms' spin on one P, its 12 nearest P (at first 3.34 to 3.93 Å away) move by up to 0.2 Å outwards and 0.2 Å inwards. At a charge of −2, its 12 nearest P (at first 3.34 to 3.93 Å away) move by up to 0.1 Å outwards and 0.2 Å inwards.", "The following capture's numbers are only for information, and aren't settled, since a carrier has a wide orbital, which so small a cell confines. At a charge of −1 the defect can capture an electron from the conduction-band bottom, which frees 1.57 eV. The atoms then move, by 2.2 amu^½ Å in mass-weighted distance, and give 0.10 eV to phonons, so the emission peaks at 1.48 eV. Of that relaxation, 0.02 eV is the correction for the cell's size, mostly for the ions' polarisation beyond it. The motion and its forces are only those within the cell. They relax too little within the cell for the phonons' energy to be told from noise, but by a classical estimate the band is 0.17 eV wide at half its height at 300 K. As it came, that energy is 27 meV, for a Huang–Rhys factor of 3.5, which is only for information. The two states' parabolas cross 5.7 eV up, which is the classical barrier to capture without light. Any error in HSE06's gap passes into these energies.", "With the Fermi level at the valence-band top, the formation energy is 3.81 eV at a charge of +2 and 3.26 eV at +1. By these runs those charges are never stable, and in a larger cell the defect may not keep them.", "With the Fermi level less than 0.11 eV below the conduction-band bottom its energy is below zero, so it would form until it had pushed the Fermi level back.", "The level (0/−1) is probably shallow, since nearly all of its depth is the correction for the cell's size. The charge −1 is stable by only 0.10 eV, which is within this method's error, so it may not be stable at all. Each charge's spin was chosen at a k-point that splits degenerate levels, and in PBEsol unless another came close there, so a higher one may be the true one."]}, "run_times": {"this_property": ["Our DFT code, r²SCAN single point (22 atoms, 24 k-points): 17 s on 4 vCPUs (Intel Xeon 6975P-C).", "Our DFT code, HSE06 single point with band energies (22 atoms, 75 k-points, bands at 5 k-points): 7.6 min on 32 vCPUs (Intel Xeon).", "Our DFT code, r²SCAN single point with band energies (22 atoms, 75 k-points, bands at 4 k-points): 14 s on 4 vCPUs (AMD EPYC 9R45).", "Our DFT code, r²SCAN DFPT Γ-point phonons, permittivity and Born charges with their ground state (22 atoms, 48 k-points, further k-points of its own for the field's response): 2.4 min on 16 vCPUs (AMD EPYC).", "pydefect, finite-size charge corrections, 23 runs: 2 to 4 s each on 4 vCPUs, summing to 67 s.", "Its runs, timed or not, include those on the perfect crystal, and any on an element, but not those behind its hull of competing phases."]}}